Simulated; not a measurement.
{"formula": "Tl2Nb6VCl18", "space_group": "R-3", "property": "relaxed structure and formation energy", "method": {"name": "r²SCAN+U (U = 1 eV on V)", "program": "our DFT code", "known_error": "On oxides and halides with a U in our tests, it missed measured formation enthalpies by 0.03 eV per atom and volumes by 1% on average. Its competing phases and elements may have used any of our builds. Put on one zero, their energies agreed within 0.13 meV per atom in nine of ten, but about one magnetic run in fifty ended in another state."}, "notes": ["A learned potential took the relaxation's first steps, and DFT finished it. No distortion of lower symmetry was looked for, except any that an order of spins or orbitals brings, so the crystal may be unstable against one.", "The values with spin–orbit coupling rest on a further run, with no atom moved and the spins started along c. All the others leave it out. In our tests on six compounds, our DFT code and VASP differed by 0.01 eV per atom on average in the coupling's effect on the formation energy.", "The hull is built from a list of measured and predicted phases of these elements, in the same method. Most of those were relaxed by a learned potential and then loosely by DFT, which in a few left the potential's cell as it was.", "The energies of the metals with a U, and of O₂, F₂ and Cl₂, each have a shift that is fitted to measured formation enthalpies.", "A label such as Cl1 counts that element's sites, in the structure's order.", "The formation energy is relative to hcp Tl, bcc Nb, V's fitted energy and Cl₂'s fitted energy.", "Our list of phases has no other structure of this formula, so none was compared.", "In our tests on five chlorides and bromides, the gap in r²SCAN with a U was up to 1.5 eV too narrow.", "r²SCAN+U can choose the wrong magnetic order, or give one to a crystal that really has none."], "caution": "Some of these results are doubtful; see the notes after them.", "structure": {"cell": {"a": 9.202, "c": 25.345}, "sites": [["Tl", "6c", 0, 0, 0.278], ["Nb", "18f", 0.0439, 0.2016, 0.547], ["V", "3a", 0, 0, 0], ["Cl", "18f", 0.029, 0.2409, 0.9419], ["Cl", "18f", 0.0482, 0.2442, 0.1675], ["Cl", "18f", 0.0508, 0.2364, 0.389]], "relaxed_in": "r²SCAN+U (U = 1 eV on V)", "before_relaxation": {"source": "a measured one from the Crystallography Open Database", "space_group": "R-3", "cell": {"a": 9.112, "c": 25.178}, "sites": [["Tl", "6c", 0, 0, 0.2778], ["Nb", "18f", 0.0441, 0.2038, 0.5475], ["V", "3a", 0, 0, 0], ["Cl", "18f", 0.0319, 0.2417, 0.9421], ["Cl", "18f", 0.0467, 0.241, 0.1674], ["Cl", "18f", 0.0508, 0.2379, 0.3884]]}}, "values": {"formation_energy_eV_per_atom": -1.502, "energy_above_hull_meV_per_atom": 2, "band_gap_eV": 0.92, "gap_is_direct": false, "least_direct_gap_eV": 0.98, "density_g_per_cm3": 4.44, "volume_Å3_per_atom": 22.95, "magnetic_order": "ferromagnetic", "kind_of_order_is_decided_in_this_method": false, "net_moment_μB_per_formula_unit": 3.0, "formation_energy_with_spin_orbit_eV_per_atom": -1.487, "band_gap_with_spin_orbit_eV": 0.89, "dimensions_of_bonding": 3, "is_polar": false, "nearest_neighbours_Å": {"Nb–Cl": 2.45, "V–Cl": 2.56, "Tl–Cl": 3.44}, "neighbours": {"Tl": "12 Cl (3 at 3.44, 6 at 3.48 and 3 at 3.50 Å) [TlCl₁₂ anticuboctahedron]", "Nb": "5 Cl at 2.45 to 2.65 Å and 4 Nb (2 at 2.92 and 2 at 2.93 Å)", "V": "6 Cl at 2.56 Å [VCl₆ octahedron]", "Cl1": "1 V at 2.56 Å, 1 Nb at 2.65 Å (V–Cl–Nb 135°) and 1 Tl at 3.50 Å", "Cl2": "2 Nb at 2.45 and 2.46 Å (73° apart) and 1 Tl at 3.48 Å", "Cl3": "2 Nb at 2.46 and 2.47 Å (73° apart) and 2 Tl at 3.44 and 3.48 Å"}, "lowest_mixture_of_other_formulas": [{"formula": "Tl2Nb3Cl9", "space_group": "C2/m", "share_of_atoms": 0.518, "formation_energy_eV_per_atom": -1.462, "structure_is_from": "the Materials Project"}, {"formula": "Nb3Cl7", "space_group": "Cmce", "share_of_atoms": 0.37, "formation_energy_eV_per_atom": -1.528, "structure_is_from": "the Materials Project"}, {"formula": "VCl2", "space_group": "P-3m1", "share_of_atoms": 0.111, "formation_energy_eV_per_atom": -1.615, "structure_is_from": "the Materials Project"}], "energy_above_that_mixture_meV_per_atom": 2}, "measured": ["Measured at an unlisted temperature: a = 9.112 Å and c = 25.178 Å (Duraisamy et al., Journal of Solid State Chemistry 170, 227, 2003; COD 1531318). The relaxed volume is 2.7% larger. In the measured cell, the relaxed fractional coordinates put every atom within 0.03 Å of its measured place.", "Measured: volume 22.35 Å³/atom (diffraction)."], "notes_on_the_results": {"notes": ["Another state ties with parallel spins, which are shown by convention.", "Through its 12 Cl, Tl shares faces with 3 Nb, edges with 3 Tl and 3 Nb, and corners with 6 Nb and 3 V. Through its 5 Cl, Nb shares a face with 1 Tl, an edge with 1 Tl, and corners with 2 Tl, 4 Nb (Nb–Cl–Nb 73°) and 1 V. Through its 6 Cl, V shares corners with 6 Tl and 6 Nb.", "The relaxed crystal is itself among the listed phases, one from the Materials Project, and the Materials Project or the COD lists a sample in its space group.", "The magnetic order is undecided, since the lowest states are too close to rank with confidence. The spins lie 9.2 Å or more apart and hardly couple, so they would be paramagnetic at all but the lowest temperatures.", "Occupations of the d shells' natural orbitals, out of 1 for each spin, with U = 1 eV on V: V, majority 0.99 × 3, 0.14 × 2 and minority 0.11 × 2, 0.03 × 3.", "The band gap runs from the top of the valence bands at Γ in the minority spin to the bottom of the conduction bands at a point near k = (0.17, 0.33, 0.67) in the other. The least direct gap within one spin lies at Γ. Here k is in the reciprocal axes of the conventional cell."]}, "run_times": {"relaxation_and_ground_state": ["The learned potential PET-OMat, first guess at the structure, which DFT may not use (27 atoms): 9 s on 4 vCPUs (AMD EPYC).", "Our DFT code, r²SCAN+U single point (27 atoms, 16 k-points, spin-polarised): 28 s on 4 vCPUs (AMD EPYC).", "Our DFT code, r²SCAN+U single point, 7 runs: from 9 s (27 atoms, 50 k-points, light settings) to 2.1 min (54 atoms, 32 k-points, spin-polarised, light settings) on 16 vCPUs, summing to 4.4 min.", "Our DFT code, r²SCAN+U relaxation, 3 runs (spin-polarised): from 38 s (27 atoms, 4×4×4 k-mesh, 2 steps) to 43 s (54 atoms, 32 k-points, 2 steps) on 16 vCPUs, summing to 2.1 min.", "Our DFT code, r²SCAN+U single point with band energies, 3 runs (27 atoms, spin-polarised): from 14 s (25 k-points, bands at 10 k-points) to 66 s (4×4×4 k-mesh, bands at 41 k-points) on 16 vCPUs, summing to 1.8 min.", "Our DFT code, r²SCAN+U+SOC single point with band energies (27 atoms, 25 k-points, bands at 10 k-points): 3.1 min on 16 vCPUs (AMD EPYC).", "Together these used 3.1 vCPU-hours."]}}